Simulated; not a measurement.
{"formula": "K3OBr", "space_group": "Pm-3m", "property": "relaxed structure and formation energy", "method": {"name": "r²SCAN+rVV10", "program": "dft", "known_error": "On compounds with a large volume per atom in our tests, it missed measured formation enthalpies by 0.06 eV per atom and volumes by 1.7% on average."}, "notes": ["A learned potential took the relaxation's first steps, and DFT finished it. No distortion of lower symmetry was looked for, except any that an order of spins or orbitals brings, so the crystal may be unstable against one.", "The hull is built from a list of measured and predicted phases of these elements, in the same method. Most of those were relaxed by a learned potential and then loosely by DFT, which in a few left the potential's cell as it was.", "The formation energy is relative to bcc K, O₂ molecules and solid Br₂.", "The gap in r²SCAN+rVV10 is typically 20 to 30% too narrow, by our tests."], "structure": {"cell": {"a": 5.149}, "sites": [["K", "3c", 0, 0.5, 0.5], ["O", "1b", 0.5, 0.5, 0.5], ["Br", "1a", 0, 0, 0]], "relaxed_in": "r²SCAN+rVV10", "before_relaxation": {"source": "a calculated one from the Materials Project", "space_group": "Pm-3m", "cell": {"a": 5.19}, "sites": [["K", "3c", 0, 0.5, 0.5], ["O", "1b", 0.5, 0.5, 0.5], ["Br", "1a", 0, 0, 0]]}}, "values": {"formation_energy_eV_per_atom": -1.522, "energy_above_hull_meV_per_atom": 3, "cohesive_energy_eV_per_atom": 2.94, "band_gap_eV": 1.32, "gap_is_direct": true, "least_direct_gap_eV": 1.32, "density_g_per_cm3": 2.59, "volume_Å3_per_atom": 27.31, "magnetic_order": "none", "dimensions_of_bonding": 3, "is_polar": false, "nearest_neighbours_Å": {"K–O": 2.57, "K–Br": 3.64}, "neighbours": {"K": "2 O at 2.57 Å (180° apart), 8 K at 3.64 Å and 4 Br at 3.64 Å [KO₂Br₄ octahedron]", "O": "6 K at 2.57 Å", "Br": "12 K at 3.64 Å"}, "lowest_mixture_of_other_formulas": [{"formula": "K6OBr4", "space_group": "R-3c", "share_of_atoms": 0.55, "formation_energy_eV_per_atom": -1.779, "structure_is_by_analogy": true}, {"formula": "K2O", "space_group": "Fm-3m", "share_of_atoms": 0.45, "formation_energy_eV_per_atom": -1.214, "structure_is_from": "the Materials Project"}], "energy_above_that_mixture_meV_per_atom": 3}, "notes_on_the_results": {"notes": ["Another structure of this formula, one built by analogy with a form of K₃OCl, in space group Pnma, is level with the crystal, and has nearly the same volume.", "The relaxed crystal is itself among the listed phases, one from the Materials Project, and the Materials Project or the COD lists a sample in its space group.", "No moments survive from a start with parallel spins.", "The band gap is direct, at Γ."]}, "run_times": {"relaxation_and_ground_state": ["r²SCAN+rVV10 single point, 2 runs (5 atoms): 5 s (7×7×7 k-mesh) and 7 s (54 k-points, spin-polarised) on 4 vCPUs (AMD EPYC).", "r²SCAN+rVV10 relaxation (5 atoms, 54 k-points, 4 steps): 13 s on 4 vCPUs (AMD EPYC).", "r²SCAN+rVV10 single point with band energies, 2 runs (5 atoms, 5×5×5 k-mesh): 3 s (bands at 36 k-points) and 3 s (bands at 2 k-points) on 4 vCPUs (AMD EPYC).", "Together these used 2.1 vCPU-minutes."]}}